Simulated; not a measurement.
{"formula": "Sr4Rh", "space_group": "Cmce", "property": "electric field gradients and quadrupole couplings", "method": {"name": "r²SCAN+rVV10", "program": "dft", "known_error": "In our tests on 74 crystals, 83 quadrupole couplings of various elements lay typically 10% from the measured ones, and within 25% four times in five, though small ones can be far off."}, "notes": ["The gradients are for atoms at rest. Vzz is the tensor's principal value of largest size. A coupling is the size of eQVzz/h, for the isotope's tabulated quadrupole moment Q (Stone, IAEA, INDC(NDS)-0833, 2021). A site's number counts its element's sites in the structure's order."], "caution": "Some of these results are doubtful; see the notes after them.", "structure": {"cell": {"a": 8.451, "b": 14.767, "c": 7.029}, "sites": [["Sr", "8e", 0.25, 0.0773, 0.25], ["Sr", "8f", 0, 0.163, 0.7761], ["Rh", "4a", 0, 0, 0]], "relaxed_in": "r²SCAN+rVV10", "starting_structure": "a calculated one from the Open Quantum Materials Database"}, "values": {"sites": {"Sr1": {"Vzz_1e21_V_per_m2": -5.41, "asymmetry": 0.18, "Vzz_axis": "at 23° to its shortest bond (to Rh)", "isotope": "87Sr", "quadrupole_coupling_size_MHz": 39.9, "highest_NQR_line_MHz": 6.63}, "Sr2": {"Vzz_1e21_V_per_m2": -3.03, "asymmetry": 0.01, "Vzz_axis": "towards a neighbouring Rh", "isotope": "87Sr", "quadrupole_coupling_size_MHz": 22.3, "highest_NQR_line_MHz": 3.72}, "Rh": {"Vzz_1e21_V_per_m2": 2.47, "asymmetry": 0.06}}}, "ground_state": {"method": "r²SCAN+rVV10", "program": "dft", "energy_above_hull_meV_per_atom": 6, "magnetic_order": "none"}, "notes_on_the_results": {"notes": ["At Rh, a coarser mesh of k-points may change the gradient by up to a quarter, or by 0.04 × 10²¹ V/m² where it is small."]}, "run_times": {"this_property": ["r²SCAN+rVV10 single point with electric field gradients, 2 runs (10 atoms): 23 s (1,000 k-points) and 39 s (504 k-points) on 16 vCPUs."]}}